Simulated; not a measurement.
{"material": "amorphous SiO₂/largely crystalline HfO₂ with an oxide layer of 50% C and 50% Gd", "family": "dipole layers between amorphous silica and largely crystalline hafnia", "design": {"dopant": "Gd", "codopant": "C", "share": 50}, "added_cations_1e14_per_cm2": {"C": 3.63, "Gd": 3.63}, "method": "Learned potentials made this structure. NEP89 quenched the two films, and PET-MAD relaxed them, and then, with every mass set to 25 u, melted the middle of the stack at 5000 K, held it at 3200 K for 4.5 ps, cooled it to 1400 K in 9 ps and then to 100 K, and relaxed it. r²SCAN in VASP at 420 eV (PAW, Γ point, dipole correction) then relaxed it for up to 12 steps, towards 0.12 eV/Å. Atoms tagged 0 stayed where the potentials put them, and those tagged 2 moved as one body. A threshold shift is the vacuum step of a blank, which is the same stack with a layer of HfO₂, less this stack's. The learned potential is poor for open 4f shells, so it melted Y in place of Gd, and only the DFT relaxation tells the two apart. There Gd is trivalent, with its 4f electrons held in the core, so their levels are left out of the gap. In trials with C alone, no chain of bonds joined the silica to the hafnia in 12 of 16 cells. The shift of such a cell is that of two separate faces with the oxide between them, and not of a bonded gate stack. About half of the carbon was free CO₂. Our DFT code has no PAW file of Eu, Gd or Yb with 4f in the core, so VASP calculated these cells. The undoped ones are our DFT code's.", "check_against_measurements": "This method missed its check: for six elements, differences between mean shifts were 0.32 V off, where 0.25 was allowed and predicting no change gives 0.44. That supports a large change's direction, and not its size. The other quantities are unchecked. No measured shift was compared for C. Measured with Gd alone, in other stacks: about −0.35 V from a cap of unknown dose, though +0.11 V without the gate's silicon overlayer (Caraveo-Frescas et al., Applied Physics Letters, 2012).", "limits": "There is no silicon channel, gate metal or fixed charge, and the layer was put at the interface by hand. The potentials have no explicit long-range electrostatics. PET-MAD's energies favour large dipoles more than r²SCAN's do, so it probably exaggerates differences between layers. The slab's free faces can set its gap. The melt's height is fixed by an assumed volume for each oxide, which the added thickness mostly repeats.", "note": "This is one small glass. Its step scatters from glass to glass by 0.6 to 1.2 V, depending on the layer, so only the mean of many is a prediction. A state's shares are of its weight inside VASP's PAW spheres, and another division would give other shares.", "zero_of_the_shifts": "The blank only adds HfO₂ to HfO₂, which should shift nothing, yet its vacuum step lies 0.26 ± 0.05 V from that of the stack with no layer, for an unknown cause. So the zero of these shifts is unsure by about that much, and those from the blank were mostly more negative than the measured ones.", "threshold_shift_of_all_cells_V": {"mean": -0.53, "standard_error": 0.09, "cells": 125, "mean_from_the_stack_with_no_layer": -0.276}, "r2SCAN": {"vacuum_step_hafnia_less_silica_eV": -0.775, "slab_gap_eV": 4.407, "highest_filled_state_shares": {"Si": 0.0, "O": 0.95, "Hf": 0.05, "C": 0.0, "Gd": 0.0}, "lowest_empty_state_shares": {"Si": 0.0, "O": 0.18, "Hf": 0.82, "C": 0.0, "Gd": 0.0}, "threshold_shift_V": -0.698, "largest_force_left_eV_per_angstrom": 0.215, "dopants": {"C": {"effective_coordination_number": 2.46, "oxygen_bond_angstrom": 1.225, "share_of_its_oxygens_on_Si": 0.0, "share_of_its_oxygens_on_Hf": 0.3}, "Gd": {"effective_coordination_number": 5.06, "oxygen_bond_angstrom": 2.256, "share_of_its_oxygens_on_Si": 0.14, "share_of_its_oxygens_on_Hf": 0.62}}, "Si_O_Si_bridges": 45, "oxygens_on_one_Si": 6, "O_O_bonds": 0}, "structure_from_the_learned_potentials": {"cell_angstrom": [10.5, 10.5, 30.0], "elements": "Si Si O O O O O Si O O Si O O O Si O O O Si O O Si Si O O O O Si O O O O Si O Si O Si O Si O O O O O Si O Si Si Si O O Si Si O O O O O O Si O O O O O Si O Si Si O Si O O O O Hf O Hf Hf Hf O O O O O O Hf Hf Hf O O O Hf Hf Hf O O O O O Hf O O O O Hf Hf O O Hf O Hf O O O Hf Hf O O O Hf Hf O O Hf O Hf Hf O Hf O Hf O O O O O O O O O O O O C O O O C O O O C O O Gd O Gd O C Gd O O Gd O O", "tags": "0001110101000000110010010001101100011110110111111000000001011011000101102221221221121121121221121121222211112222121212121211112221221111111122221111111111111111111111", "positions_angstrom": [[7.484, 8.54, 6.336], [7.099, 0.85, 6.324], [1.597, 6.34, 5.994], [6.896, 9.766, 14.13], [5.515, 4.368, 12.251], [8.626, 10.105, 11.724], [4.735, 9.194, 9.002], [1.525, 7.93, 11.124], [6.748, 2.186, 5.458], [0.494, 0.449, 10.904], [2.865, 2.581, 6.461], [6.34, 3.605, 7.569], [8.898, 7.745, 6.383], [1.711, 3.65, 6.024], [1.023, 4.974, 6.635], [5.766, 0.5, 7.224], [3.936, 6.383, 12.171], [8.155, 4.478, 12.066], [5.43, 6.338, 6.1], [4.28, 2.982, 5.821], [6.842, 2.348, 11.295], [6.027, 9.98, 8.475], [9.657, 0.68, 8.155], [9.982, 2.727, 11.552], [5.428, 6.012, 7.715], [2.886, 7.628, 7.95], [1.308, 4.886, 8.237], [3.986, 4.788, 11.84], [1.623, 6.492, 10.382], [9.919, 5.189, 6.443], [6.451, 0.266, 9.847], [0.113, 4.829, 13.031], [6.574, 5.019, 8.351], [10.076, 2.051, 8.949], [5.82, 3.424, 6.028], [1.817, 2.617, 10.318], [5.704, 1.183, 10.964], [2.953, 3.996, 12.775], [3.439, 7.523, 13.244], [6.456, 7.503, 5.67], [4.356, 1.78, 10.295], [10.052, 5.02, 10.31], [7.07, 8.876, 7.884], [1.958, 7.957, 12.667], [6.788, 3.99, 11.354], [6.614, 4.701, 9.917], [9.755, 4.341, 11.763], [5.348, 9.998, 13.825], [9.812, 9.825, 10.726], [3.097, 2.569, 8.06], [2.08, 8.963, 5.864], [1.762, 10.338, 6.695], [2.645, 7.499, 6.346], [8.332, 1.097, 7.344], [2.472, 10.2, 8.139], [7.482, 9.965, 5.524], [10.321, 6.966, 8.394], [2.567, 8.877, 10.349], [4.007, 6.961, 5.656], [0.579, 5.842, 9.346], [5.486, 0.571, 12.481], [2.395, 1.121, 5.94], [9.371, 9.962, 9.17], [3.754, 4.305, 10.266], [0.201, 0.15, 7.024], [9.241, 6.435, 7.273], [7.943, 5.784, 7.964], [0.362, 1.976, 10.401], [3.154, 8.936, 8.872], [10.484, 8.386, 11.014], [3.272, 2.843, 9.67], [5.884, 4.93, 5.372], [5.581, 4.146, 22.612], [5.583, 7.646, 22.605], [8.108, 0.653, 22.806], [2.845, 6.046, 19.34], [8.105, 7.651, 22.803], [4.324, 0.646, 24.189], [5.757, 0.806, 20.375], [9.574, 4.149, 24.201], [2.854, 7.643, 22.796], [6.379, 0.981, 18.383], [1.618, 7.477, 18.535], [0.334, 0.659, 22.608], [9.794, 2.618, 20.052], [4.592, 2.723, 20.085], [4.326, 4.144, 24.194], [8.276, 2.304, 18.75], [2.394, 9.228, 19.311], [5.614, 2.398, 24.569], [7.177, 3.962, 18.801], [0.33, 4.146, 22.618], [9.574, 7.649, 24.19], [2.854, 2.146, 19.34], [0.524, 4.139, 20.509], [3.175, 2.392, 24.624], [1.501, 9.618, 21.019], [9.796, 5.614, 20.067], [0.366, 9.401, 24.552], [3.698, 7.899, 20.039], [1.742, 9.397, 23.085], [0.332, 7.645, 22.607], [2.858, 0.649, 22.798], [3.175, 9.394, 24.61], [9.46, 1.97, 17.252], [10.432, 0.474, 20.493], [6.061, 4.222, 20.353], [4.744, 0.054, 15.256], [8.424, 5.904, 24.622], [9.578, 0.65, 24.192], [5.585, 0.656, 22.61], [1.738, 2.396, 23.098], [1.542, 5.318, 16.071], [5.614, 9.397, 24.556], [3.909, 0.247, 19.608], [6.99, 5.899, 23.094], [4.588, 0.055, 17.262], [8.106, 4.15, 22.815], [1.103, 2.489, 14.85], [3.176, 5.899, 24.62], [5.724, 7.656, 20.076], [6.993, 9.401, 23.093], [1.627, 2.285, 20.996], [9.692, 8.952, 20.056], [8.959, 7.233, 20.648], [6.932, 2.373, 20.971], [4.323, 7.644, 24.184], [1.738, 5.894, 23.097], [8.427, 9.4, 24.621], [1.642, 4.164, 14.216], [0.365, 5.901, 24.568], [6.99, 2.4, 23.1], [4.818, 5.699, 19.703], [8.529, 0.542, 19.722], [7.02, 6.022, 21.047], [1.208, 0.605, 18.899], [6.524, 9.429, 20.89], [7.349, 2.793, 14.56], [1.832, 5.739, 21.003], [8.765, 9.255, 16.404], [8.426, 2.399, 24.628], [5.614, 5.898, 24.561], [0.366, 2.396, 24.571], [2.855, 4.145, 22.812], [2.825, 5.067, 16.342], [7.613, 7.48, 19.198], [3.126, 7.06, 14.73], [10.227, 7.048, 15.111], [9.71, 9.814, 15.787], [0.457, 9.592, 16.173], [5.622, 8.945, 18.319], [9.569, 0.168, 14.855], [7.261, 3.845, 15.06], [8.394, 7.019, 13.698], [2.992, 9.375, 17.281], [0.93, 1.326, 16.609], [4.473, 8.772, 13.232], [7.834, 9.456, 18.413], [3.215, 1.625, 17.402], [9.303, 7.033, 14.395], [8.053, 0.758, 13.296], [3.367, 5.771, 17.258], [7.188, 4.872, 15.563], [1.852, 7.716, 16.32], [2.005, 4.04, 19.029], [3.392, 4.224, 15.619]]}, "structure_after_r2SCAN": {"cell_angstrom": [10.5, 10.5, 30.0], "elements": "Si Si O O O O O Si O O Si O O O Si O O O Si O O Si Si O O O O Si O O O O Si O Si O Si O Si O O O O O Si O Si Si Si O O Si Si O O O O O O Si O O O O O Si O Si Si O Si O O O O Hf O Hf Hf Hf O O O O O O Hf Hf Hf O O O Hf Hf Hf O O O O O Hf O O O O Hf Hf O O Hf O Hf O O O Hf Hf O O O Hf Hf O O Hf O Hf Hf O Hf O Hf O O O O O O O O O O O O C O O O C O O O C O O Gd O Gd O C Gd O O Gd O O", "tags": "0001110101000000110010010001101100011110110111111000000001011011000101102221221221121121121221121121222211112222121212121211112221221111111122221111111111111111111111", "positions_angstrom": [[7.484, 8.54, 6.336], [7.099, 0.85, 6.324], [1.597, 6.34, 5.994], [6.806, 9.867, 14.08], [5.462, 4.362, 12.215], [8.602, 10.204, 11.736], [4.735, 9.194, 9.002], [1.487, 7.924, 11.144], [6.748, 2.186, 5.458], [0.507, 0.468, 10.915], [2.865, 2.581, 6.461], [6.34, 3.605, 7.569], [8.898, 7.745, 6.383], [1.711, 3.65, 6.024], [1.023, 4.974, 6.635], [5.766, 0.5, 7.224], [3.924, 6.388, 11.972], [8.104, 4.46, 12.05], [5.43, 6.338, 6.1], [4.28, 2.982, 5.821], [6.81, 2.374, 11.227], [6.027, 9.98, 8.475], [9.657, 0.68, 8.155], [9.958, 2.75, 11.517], [5.428, 6.012, 7.715], [2.886, 7.628, 7.95], [1.308, 4.886, 8.237], [3.962, 4.794, 11.714], [1.533, 6.469, 10.424], [9.919, 5.189, 6.443], [6.469, 0.286, 9.811], [0.06, 4.949, 12.854], [6.574, 5.019, 8.351], [10.076, 2.051, 8.949], [5.82, 3.424, 6.028], [1.806, 2.65, 10.305], [5.685, 1.205, 10.888], [2.897, 3.975, 12.573], [3.517, 7.482, 13.12], [6.456, 7.503, 5.67], [4.334, 1.782, 10.237], [9.946, 4.995, 10.193], [7.07, 8.876, 7.884], [1.985, 7.942, 12.673], [6.742, 4.006, 11.327], [6.59, 4.742, 9.912], [9.68, 4.357, 11.662], [5.272, 9.995, 13.665], [9.796, 9.867, 10.766], [3.097, 2.569, 8.06], [2.08, 8.963, 5.864], [1.762, 10.338, 6.695], [2.645, 7.499, 6.346], [8.332, 1.097, 7.344], [2.472, 10.2, 8.139], [7.482, 9.965, 5.524], [10.321, 6.966, 8.394], [2.526, 8.842, 10.332], [4.007, 6.961, 5.656], [0.547, 5.828, 9.334], [5.436, 0.601, 12.379], [2.395, 1.121, 5.94], [9.385, 9.975, 9.192], [3.779, 4.322, 10.141], [0.201, 0.15, 7.024], [9.241, 6.435, 7.273], [7.943, 5.784, 7.964], [0.361, 1.985, 10.397], [3.154, 8.936, 8.872], [10.456, 8.424, 11.092], [3.256, 2.853, 9.64], [5.884, 4.93, 5.372], [5.126, 4.002, 22.172], [5.128, 7.503, 22.165], [7.653, 0.509, 22.366], [2.44, 5.948, 18.983], [7.65, 7.507, 22.363], [3.869, 0.502, 23.749], [5.312, 0.674, 19.999], [9.119, 4.005, 23.761], [2.399, 7.499, 22.356], [5.973, 0.859, 18.021], [1.254, 7.353, 18.111], [-0.121, 0.515, 22.168], [9.354, 2.528, 19.628], [4.164, 2.586, 19.705], [3.871, 4.0, 23.754], [7.842, 2.194, 18.345], [1.986, 9.105, 18.892], [5.159, 2.254, 24.129], [6.696, 3.816, 18.369], [-0.125, 4.003, 22.178], [9.119, 7.506, 23.75], [2.436, 2.036, 18.944], [0.092, 4.018, 20.077], [2.72, 2.248, 24.184], [1.075, 9.488, 20.587], [9.39, 5.505, 19.65], [-0.089, 9.257, 24.112], [3.285, 7.786, 19.635], [1.288, 9.253, 22.645], [-0.123, 7.501, 22.167], [2.403, 0.506, 22.358], [2.72, 9.25, 24.17], [9.018, 1.942, 16.825], [10.041, 0.368, 20.07], [5.621, 4.085, 19.942], [4.49, 0.014, 14.992], [7.97, 5.761, 24.182], [9.123, 0.507, 23.752], [5.13, 0.513, 22.17], [1.283, 2.253, 22.658], [1.306, 5.237, 15.655], [5.159, 9.254, 24.116], [3.493, 0.132, 19.205], [6.535, 5.755, 22.654], [4.228, -0.014, 16.97], [7.651, 4.006, 22.375], [0.762, 2.379, 14.406], [2.721, 5.756, 24.18], [5.308, 7.518, 19.691], [6.538, 9.257, 22.653], [1.168, 2.146, 20.569], [9.28, 8.815, 19.65], [8.562, 7.112, 20.266], [6.514, 2.228, 20.541], [3.868, 7.5, 23.744], [1.283, 5.75, 22.657], [7.972, 9.256, 24.181], [1.499, 4.016, 13.92], [-0.09, 5.757, 24.128], [6.535, 2.257, 22.66], [4.385, 5.576, 19.366], [8.191, 0.424, 19.246], [6.598, 5.849, 20.63], [0.816, 0.496, 18.493], [6.115, 9.308, 20.487], [6.85, 2.891, 14.523], [1.392, 5.604, 20.592], [8.522, 8.962, 16.045], [7.971, 2.255, 24.188], [5.159, 5.754, 24.121], [-0.089, 2.252, 24.131], [2.4, 4.002, 22.372], [2.56, 4.925, 16.043], [7.194, 7.337, 18.841], [3.31, 6.977, 14.602], [10.085, 7.19, 14.496], [9.49, 9.61, 15.579], [0.21, 9.419, 16.019], [5.215, 8.823, 17.981], [9.412, 0.079, 14.727], [6.743, 4.016, 14.868], [8.199, 7.15, 13.125], [2.677, 9.27, 16.926], [0.524, 1.25, 16.231], [4.548, 8.721, 12.984], [7.445, 9.293, 18.0], [2.841, 1.533, 17.036], [9.138, 7.167, 13.8], [7.942, 0.926, 13.274], [3.069, 5.632, 16.968], [6.657, 5.12, 15.204], [1.656, 7.602, 15.906], [1.587, 3.913, 18.626], [3.126, 4.012, 15.394]]}, "run_times": ["melt and quench of 2 cells with the learned potential PET-MAD, 64 runs (166 atoms): 3,452 to 7,091 s each on 4 vCPUs (AMD EPYC).", "r²SCAN relaxation in VASP, 126 runs (166 atoms): 1,033 to 8,499 s each on 16 vCPUs (AMD EPYC, Intel Xeon).", "HSE06 single point in VASP, 4 runs (166 atoms): 1,476 to 3,916 s each on 16 vCPUs (AMD EPYC)."]}